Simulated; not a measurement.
{"formula": "Ce2Hf2O7", "space_group": "Fd-3m", "property": "magnetic ground state among collinear orders", "method": {"name": "r²SCAN+U (U = 1 eV on Ce)", "program": "dft", "known_error": "On oxides and halides of Ce and uranium we have tested it on only two measured magnets, which are too few to give its error."}, "notes": ["The moments are spins alone, and a site's is that within a sphere whose radius is about 0.4 of its atom's shortest bond.", "The values with spin–orbit coupling rest on a further run, with no atom moved and the spins started along c. All the others leave it out. A small change in Ce's spin doesn't show that the coupling matters little.", "In our tests on UO₂, CeO₂ and CeF₃, the gap in r²SCAN+U was about 1 to 3 eV too narrow (against the measured gaps in Chen and Kaltsoyannis, J. Phys. Chem. C 126, 11426, 2022; Lukens et al., Chemical Science, 2023; and Itoh et al., Journal of Luminescence, 2009)."], "caution": "Some of these results are doubtful; see the notes after them.", "values": {"magnetic_order": "ferromagnetic", "kind_of_order_is_decided_in_this_method": false, "net_moment_μB_per_formula_unit": 2.0, "magnetisation_T": 0.15, "site_moments_μB": {"Ce": 0.93}, "with_spin_orbit": {"sizes_of_spin_moments_μB": {"Ce": 0.92}, "net_spin_moment_μB_per_formula_unit": 1.98}, "without_it_on_the_same_k_points": {"sizes_of_spin_moments_μB": {"Ce": 0.93}, "net_spin_moment_μB_per_formula_unit": 2.0}, "list_of_orders": [{"order": "parallel spins", "energy_meV_per_magnetic_atom": 0}, {"order": "spins opposed in 1/3 of the Ce–Ce pairs at 3.79 Å and 2/3 at 6.56 Å", "energy_meV_per_magnetic_atom": 0.1}, {"order": "spins opposed in half of the Ce–Ce pairs at 3.79 Å and half at 6.56 Å", "energy_meV_per_magnetic_atom": 0.2}, {"order": "spins opposed in 2/3 of the Ce–Ce pairs at 3.79 Å and 1/3 at 6.56 Å", "energy_meV_per_magnetic_atom": 0.3}]}, "structure": {"origin_choice": 2, "cell": {"a": 10.717}, "sites": [["Ce", "16c", 0, 0, 0], ["Hf", "16d", 0.5, 0.5, 0.5], ["O", "8a", 0.125, 0.125, 0.125], ["O", "48f", 0.4188, 0.125, 0.125]], "relaxed_in": "r²SCAN+U (U = 1 eV on Ce)", "starting_structure": "a calculated one from the Alexandria database"}, "ground_state": {"method": "r²SCAN+U", "program": "dft", "energy_above_hull_meV_per_atom": 0}, "notes_on_the_results": {"notes": ["By their coarse meshes of k-points, the list's energies can be several meV off.", "The lowest orders that were compared lie within 1 meV per magnetic atom of each other, so in this method the crystal would order only below about 10 K, if at all, unless other pairs of spins couple more strongly.", "The magnetic order is undecided, since the lowest states are too close to rank with confidence. One of them has opposed spins and no net moment, and the values are for another.", "This is the lowest state found from six collinear starts. The list's distances and energies, per Ce, are from rougher runs with fewer k-points, on the structure relaxed from parallel spins. With the full k-points, and relaxed only where that promised a gain, the best other state lies 0.1 meV per Ce higher. The gap depends on the order: in r²SCAN+U and on the same k-points, another state, with opposed spins and no net moment, has a gap that is 0.12 eV wider. The list leaves out further states, from +0.3 up.", "The electrons with a U may settle in several states, and this is the lowest that a search found in this cell. The orbitals with a U have less symmetry than the starting structure, and the atoms were free to follow. The moment on Ce is the spin alone, without the orbital moment, which opposes the spin and is usually larger. A run that starts from free atoms' orbitals, with high parallel spins, ends instead in a metal. That lies 88 meV per atom above the lowest state that a search of the orbitals finds, with both on a starting guess that a learned potential had relaxed and DFT hadn't."]}}